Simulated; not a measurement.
{"formula": "Mg3IrPd2Ga3", "space_group": "P-62m", "property": "plasma frequency and Fermi velocity", "method": {"name": "r²SCAN", "program": "The DFT code and BoltzTraP2 26.3.1", "known_error": "In our tests on 28 metals, its plasma frequencies missed the measured ones by 13% in the median and were mostly too high, most of all in the magnets Fe and FeSn, at 1.7 and 2.6 times the measured."}, "notes": ["BoltzTraP2 interpolated the bands from 777 irreducible k-points. The sums over the Fermi surface are at 300 K, without spin–orbit coupling. The plasma frequency is Drude's, unscreened. All electrons are taken to have one mean free path λ, which isn't calculated. Correlations that make electrons heavier are left out."], "values": {"plasma_frequency_eV": 4.53, "rms_fermi_velocity_1e5_m_per_s": 6.48, "resistivity_times_mean_free_path_1e-16_ohm_m2": 16.7, "lowest_plasma_frequency_eV": 4.46, "highest_plasma_frequency_eV": 4.56, "resistivity_times_mean_free_path_along_best_axis_1e-16_ohm_m2": 15.3, "resistivity_times_mean_free_path_along_worst_axis_1e-16_ohm_m2": 17.5}, "structure": {"cell": {"a": 7.292, "c": 3.138}, "sites": [["Mg", "3f", 0.3857, 0, 0], ["Ir", "1a", 0, 0, 0], ["Pd", "2d", "1/3", "2/3", 0.5], ["Ga", "3g", 0.7192, 0, 0.5]], "relaxed_in": "r²SCAN", "starting_structure": "a calculated one from the Alexandria database"}, "ground_state": {"method": "r²SCAN", "program": "dft", "energy_above_hull_meV_per_atom": 46, "magnetic_order": "none"}, "notes_on_the_results": {"notes": ["The plasma frequency is 4.56 eV in the ab plane and 4.46 along c, with a root mean square of 4.53. On their own k-mesh, these sums have 0.30 states per eV and atom at the Fermi level.", "The resistivity times λ is 17.5 × 10⁻¹⁶ Ω m² in the ab plane and 15.3 along c, with a harmonic mean of 16.7."]}, "run_times": {"this_property": ["r²SCAN single point with band energies, 2 runs (9 atoms, 468 k-points): 27 s (bands at 64 k-points) and 36 s (bands at 132 k-points) on 4 vCPUs (AMD EPYC).", "r²SCAN single point with band energies, 5 runs (9 atoms, 468 k-points): from 14 s (bands at 315 k-points) to 22 s (bands at 320 k-points) on 16 vCPUs (AMD EPYC), summing to 96 s.", "BoltzTraP2, band interpolation and Boltzmann transport, 4 runs (9 atoms): from 9 s (4 bands, 64 irreducible k-points) to 13 s (5 bands, 777 irreducible k-points) on 4 vCPUs (AMD EPYC), summing to 41 s.", "Together these used 33 vCPU-minutes."]}}